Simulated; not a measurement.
{"material": "amorphous SiO₂/largely crystalline HfO₂ with an oxide layer of 75% Nd and 25% In", "family": "dipole layers between amorphous silica and largely crystalline hafnia", "design": {"dopant": "In", "codopant": "Nd", "share": 75}, "added_cations_1e14_per_cm2": {"In": 1.81, "Nd": 5.44}, "method": "Learned potentials made this structure. NEP89 quenched the two films, and PET-MAD relaxed them, and then, with every mass set to 25 u, melted the middle of the stack at 5000 K, held it at 3200 K for 4.5 ps, cooled it to 1400 K in 9 ps and then to 100 K, and relaxed it. r²SCAN in our DFT code at 500 eV (PAW, Γ point, dipole correction) then relaxed it for up to 12 steps, towards 0.12 eV/Å. Atoms tagged 0 stayed where the potentials put them, and those tagged 2 moved as one body. The undoped stacks' and crystalline oxides' values were calculated beforehand in our DFT code, with the same PAW files. A threshold shift is the vacuum step of a blank, which is the same stack with a layer of HfO₂, less this stack's. The learned potential is poor for open 4f shells, so it melted La in place of Nd, and only the DFT relaxation tells the two apart. There Nd is trivalent, with its 4f electrons held in the core, so their levels are left out of the gap.", "check_against_measurements": "This method missed its check: for six elements, differences between mean shifts were 0.32 V off, where 0.25 was allowed and predicting no change gives 0.44. That supports a large change's direction, and not its size. The other quantities are unchecked. No measured shift was compared for In. No measured shift was compared for Nd.", "limits": "There is no silicon channel, gate metal or fixed charge, and the layer was put at the interface by hand. The potentials have no explicit long-range electrostatics. PET-MAD's energies favour large dipoles more than r²SCAN's do, so it probably exaggerates differences between layers. The slab's free faces can set its gap. The melt's height is fixed by an assumed volume for each oxide, which the added thickness mostly repeats.", "note": "This is one small glass. Its step scatters from glass to glass by 0.6 to 1.2 V, depending on the layer, so only the mean of many is a prediction. A state's shares are as our DFT code divides it among the atoms, and another division would give other shares.", "caution": "Some of these results are doubtful; see the notes after them.", "zero_of_the_shifts": "The blank only adds HfO₂ to HfO₂, which should shift nothing, yet its vacuum step lies 0.26 ± 0.05 V from that of the stack with no layer, for an unknown cause. So the zero of these shifts is unsure by about that much, and those from the blank were mostly more negative than the measured ones.", "threshold_shift_of_all_cells_V": {"mean": -0.506, "standard_error": 0.07, "cells": 128, "mean_from_the_stack_with_no_layer": -0.242}, "r2SCAN": {"vacuum_step_hafnia_less_silica_eV": -1.511, "slab_gap_eV": 3.737, "highest_filled_state_shares": {"O": 0.95, "Si": 0.04, "Hf": 0.0, "Nd": 0.01, "In": 0.0}, "lowest_empty_state_shares": {"O": 0.55, "Si": 0.02, "Hf": 0.07, "Nd": 0.06, "In": 0.3}, "threshold_shift_V": -0.149, "largest_force_left_eV_per_angstrom": 0.246, "dopants": {"In": {"effective_coordination_number": 3.98, "oxygen_bond_angstrom": 2.067, "share_of_its_oxygens_on_Si": 0.22, "share_of_its_oxygens_on_Hf": 0.78}, "Nd": {"effective_coordination_number": 5.45, "oxygen_bond_angstrom": 2.389, "share_of_its_oxygens_on_Si": 0.5, "share_of_its_oxygens_on_Hf": 0.58}}, "Si_O_Si_bridges": 40, "oxygens_on_one_Si": 17, "O_O_bonds": 0}, "structure_from_the_learned_potentials": {"cell_angstrom": [10.5, 10.5, 29.0], "elements": "O O O O O O Si O O O O Si O Si O O O O O O Si Si O O O Si O O Si Si O O Si O O O Si Si O O O Si O Si O Si O O O O O Si Si Si O O Si Si O Si O Si O Si O O O Si O O O Si O Hf Hf O O Hf O Hf Hf O O Hf O O Hf O O O O O Hf Hf Hf O O O O O O Hf O Hf O O O Hf O Hf O Hf Hf Hf O O Hf O O O O O O Hf O O O O O O O O Hf O O O Hf Hf O O Hf Hf O O Nd O Nd O O O O O Nd O O Nd O In Nd Nd O O O In", "tags": "01110010100100101010101110010100001011001011010001100111001001001101110112221122112222222111111122212222122211122111112121111222112112212122211111111111111111111111", "positions_angstrom": [[5.513, 0.102, 5.409], [9.983, 0.708, 9.855], [10.236, 8.392, 13.753], [6.052, 7.228, 10.492], [1.048, 9.253, 6.173], [4.401, 6.578, 8.297], [4.322, 3.674, 9.533], [0.268, 1.223, 5.368], [6.262, 1.538, 12.369], [9.171, 1.807, 7.354], [7.974, 6.078, 5.24], [6.348, 1.826, 10.757], [6.774, 4.021, 6.218], [9.333, 6.546, 7.982], [0.436, 0.845, 12.466], [2.059, 8.61, 8.486], [7.767, 9.361, 13.904], [5.366, 3.629, 8.3], [9.309, 6.361, 9.566], [2.837, 3.448, 8.86], [5.08, 7.743, 9.292], [8.251, 4.642, 6.018], [4.001, 5.022, 10.439], [8.085, 7.336, 12.328], [7.592, 2.752, 10.38], [6.03, 10.327, 8.423], [4.247, 4.987, 6.255], [6.359, 0.396, 9.903], [10.263, 1.562, 8.507], [2.381, 8.537, 10.059], [8.074, 7.434, 7.427], [4.642, 2.486, 6.001], [9.298, 1.867, 5.734], [9.106, 3.44, 5.296], [9.276, 9.548, 11.643], [2.879, 0.58, 5.908], [4.927, 7.684, 14.68], [2.655, 5.593, 11.16], [4.71, 0.629, 7.882], [7.489, 8.835, 5.313], [2.011, 2.712, 13.672], [4.408, 0.924, 6.292], [2.225, 7.172, 10.973], [1.011, 2.412, 12.436], [7.22, 0.104, 7.37], [6.54, 6.785, 12.024], [5.75, 8.758, 8.186], [9.016, 5.047, 7.408], [2.831, 7.26, 6.352], [1.792, 2.419, 11.008], [1.408, 9.577, 10.832], [1.318, 0.357, 6.288], [1.547, 7.996, 7.079], [1.53, 3.435, 9.784], [6.768, 5.211, 12.094], [1.336, 4.889, 10.475], [7.268, 7.373, 5.994], [4.265, 6.544, 6.675], [5.538, 7.44, 13.161], [5.257, 3.793, 6.687], [1.049, 0.831, 7.825], [7.41, 5.58, 19.935], [5.643, 7.14, 6.033], [7.098, 10.354, 5.758], [4.881, 2.543, 10.527], [3.99, 8.696, 10.082], [0.276, 7.023, 7.362], [0.045, 10.425, 11.165], [6.019, 4.209, 15.952], [0.153, 3.069, 9.036], [8.124, 0.929, 5.096], [8.86, 8.635, 12.928], [4.187, 4.353, 18.338], [0.418, 1.874, 23.473], [0.418, 7.129, 23.472], [5.671, 3.027, 23.895], [0.58, 5.815, 14.811], [7.289, 9.586, 16.136], [9.172, 8.279, 23.896], [9.169, 9.714, 22.368], [2.091, 8.35, 18.549], [0.391, 7.722, 19.654], [2.163, 8.276, 23.898], [7.418, 7.13, 23.476], [7.418, 0.625, 21.887], [3.917, 0.625, 21.885], [2.168, 4.463, 22.375], [5.668, 8.278, 23.904], [9.168, 5.836, 23.845], [2.252, 1.688, 19.433], [7.481, 9.846, 18.115], [2.203, 4.768, 20.347], [9.111, 8.346, 18.687], [3.808, 0.217, 16.022], [7.299, 0.713, 19.632], [8.824, 8.327, 16.575], [7.422, 3.351, 22.08], [3.918, 5.876, 21.89], [0.421, 5.868, 21.892], [9.738, 6.362, 17.909], [0.42, 3.342, 22.082], [3.918, 7.127, 23.476], [5.665, 0.587, 23.842], [2.167, 9.712, 22.366], [9.158, 1.888, 19.911], [0.418, 8.592, 22.073], [2.171, 5.834, 23.846], [5.67, 4.467, 22.37], [1.962, 0.625, 15.529], [3.949, 0.376, 19.734], [8.975, 4.814, 20.206], [5.668, 9.715, 22.372], [9.172, 4.465, 22.374], [9.127, 3.254, 18.381], [3.831, 7.693, 19.355], [9.097, 9.853, 20.165], [5.707, 3.157, 17.648], [3.522, 9.972, 17.846], [2.166, 3.024, 23.903], [6.162, 7.878, 15.761], [3.918, 3.35, 22.086], [10.188, 3.33, 12.628], [5.343, 1.785, 19.288], [3.876, 5.802, 19.743], [5.824, 5.154, 20.29], [9.167, 0.584, 23.84], [3.919, 8.598, 22.087], [0.418, 0.618, 21.888], [1.479, 7.828, 16.502], [7.321, 4.677, 18.41], [7.417, 5.877, 21.892], [2.129, 9.799, 20.187], [0.441, 5.74, 19.785], [9.168, 3.026, 23.9], [5.666, 5.836, 23.844], [5.704, 9.977, 20.274], [7.418, 1.881, 23.469], [0.356, 0.712, 19.537], [7.417, 8.598, 22.085], [2.167, 0.582, 23.838], [3.917, 1.877, 23.471], [0.815, 5.798, 16.752], [2.055, 6.242, 18.401], [5.844, 0.357, 15.433], [8.757, 4.594, 10.97], [8.677, 0.738, 15.417], [3.819, 4.103, 14.659], [3.902, 8.963, 14.77], [2.784, 5.398, 12.742], [0.001, 1.814, 17.69], [3.99, 6.391, 15.004], [0.5, 4.2, 18.463], [1.872, 7.304, 13.846], [7.681, 7.096, 19.42], [7.456, 2.089, 17.975], [0.166, 9.764, 15.789], [4.15, 2.171, 16.655], [7.297, 0.934, 13.889], [0.197, 2.718, 15.295], [7.72, 5.836, 16.369], [0.337, 9.702, 18.148], [1.987, 4.063, 16.257], [9.281, 4.117, 16.403], [2.399, 3.219, 18.126]]}, "structure_after_r2SCAN": {"cell_angstrom": [10.5, 10.5, 29.0], "elements": "O O O O O O Si O O O O Si O Si O O O O O O Si Si O O O Si O O Si Si O O Si O O O Si Si O O O Si O Si O Si O O O O O Si Si Si O O Si Si O Si O Si O Si O O O Si O O O Si O Hf Hf O O Hf O Hf Hf O O Hf O O Hf O O O O O Hf Hf Hf O O O O O O Hf O Hf O O O Hf O Hf O Hf Hf Hf O O Hf O O O O O O Hf O O O O O O O O Hf O O O Hf Hf O O Hf Hf O O Nd O Nd O O O O O Nd O O Nd O In Nd Nd O O O In", "tags": "01110010100100101010101110010100001011001011010001100111001001001101110112221122112222222111111122212222122211122111112121111222112112212122211111111111111111111111", "positions_angstrom": [[5.513, 0.102, 5.409], [9.94, 0.672, 9.807], [10.194, 8.369, 13.555], [6.05, 7.176, 10.421], [1.048, 9.253, 6.173], [4.401, 6.578, 8.297], [4.322, 3.656, 9.522], [0.268, 1.223, 5.368], [6.195, 1.487, 12.325], [9.171, 1.807, 7.354], [7.974, 6.078, 5.24], [6.332, 1.795, 10.732], [6.774, 4.021, 6.218], [9.333, 6.546, 7.982], [0.397, 0.722, 12.379], [2.059, 8.61, 8.486], [7.788, 9.374, 13.892], [5.366, 3.629, 8.3], [9.333, 6.345, 9.564], [2.837, 3.448, 8.86], [5.065, 7.746, 9.274], [8.251, 4.642, 6.018], [4.007, 5.01, 10.42], [7.96, 7.318, 12.334], [7.597, 2.674, 10.321], [6.03, 10.327, 8.423], [4.247, 4.987, 6.255], [6.338, 0.354, 9.909], [10.263, 1.562, 8.507], [2.361, 8.488, 10.053], [8.074, 7.434, 7.427], [4.642, 2.486, 6.001], [9.298, 1.867, 5.734], [9.106, 3.44, 5.296], [9.122, 9.516, 11.516], [2.879, 0.58, 5.908], [4.704, 7.425, 14.478], [2.639, 5.536, 11.122], [4.71, 0.629, 7.882], [7.489, 8.835, 5.313], [2.06, 2.568, 13.434], [4.408, 0.924, 6.292], [2.192, 7.104, 10.928], [1.035, 2.24, 12.242], [7.22, 0.104, 7.37], [6.519, 6.638, 11.899], [5.75, 8.758, 8.186], [9.016, 5.047, 7.408], [2.831, 7.26, 6.352], [1.784, 2.215, 10.814], [1.305, 9.455, 10.804], [1.318, 0.357, 6.288], [1.547, 7.996, 7.079], [1.522, 3.378, 9.733], [6.89, 5.094, 11.897], [1.324, 4.793, 10.482], [7.268, 7.373, 5.994], [4.265, 6.544, 6.675], [5.404, 7.104, 13.029], [5.257, 3.793, 6.687], [1.049, 0.831, 7.825], [7.224, 5.407, 19.537], [5.643, 7.14, 6.033], [7.098, 10.354, 5.758], [4.863, 2.515, 10.5], [3.97, 8.662, 10.105], [0.276, 7.023, 7.362], [-0.045, 10.328, 11.089], [5.908, 4.026, 15.562], [0.118, 3.08, 9.011], [8.124, 0.929, 5.096], [8.779, 8.607, 12.817], [4.046, 4.206, 17.927], [0.228, 1.708, 23.059], [0.228, 6.962, 23.057], [5.481, 2.861, 23.48], [0.366, 5.625, 14.449], [6.954, 9.196, 15.849], [8.982, 8.112, 23.482], [8.979, 9.547, 21.953], [1.892, 8.177, 18.1], [0.231, 7.562, 19.275], [1.973, 8.11, 23.483], [7.228, 6.964, 23.062], [7.228, 0.458, 21.472], [3.728, 0.458, 21.47], [1.978, 4.296, 21.96], [5.479, 8.112, 23.49], [8.979, 5.67, 23.43], [2.088, 1.519, 19.071], [7.318, 9.638, 17.762], [2.038, 4.582, 19.92], [8.938, 8.169, 18.308], [3.609, 0.105, 15.619], [7.115, 0.538, 19.234], [8.622, 8.125, 16.213], [7.232, 3.184, 21.666], [3.728, 5.709, 21.475], [0.231, 5.701, 21.478], [9.546, 6.213, 17.577], [0.23, 3.175, 21.668], [3.728, 6.96, 23.062], [5.475, 0.42, 23.427], [1.977, 9.545, 21.952], [8.967, 1.717, 19.536], [0.228, 8.425, 21.659], [1.981, 5.668, 23.432], [5.48, 4.301, 21.956], [1.758, 0.452, 15.178], [3.762, 0.185, 19.317], [8.773, 4.655, 19.813], [5.478, 9.549, 21.958], [8.982, 4.299, 21.959], [8.962, 3.032, 17.973], [3.647, 7.548, 18.918], [8.919, 9.681, 19.782], [5.546, 2.969, 17.251], [3.351, 9.827, 17.42], [1.976, 2.857, 23.488], [5.926, 7.531, 15.588], [3.729, 3.183, 21.671], [10.233, 3.196, 12.416], [5.155, 1.598, 18.861], [3.703, 5.666, 19.322], [5.638, 4.986, 19.886], [8.977, 0.418, 23.426], [3.729, 8.432, 21.673], [0.228, 0.451, 21.474], [1.263, 7.693, 16.103], [7.131, 4.476, 18.03], [7.227, 5.71, 21.478], [1.94, 9.63, 19.766], [0.243, 5.589, 19.393], [8.979, 2.86, 23.485], [5.476, 5.67, 23.43], [5.52, 9.809, 19.866], [7.229, 1.714, 23.055], [0.182, 0.538, 19.149], [7.228, 8.432, 21.671], [1.977, 0.415, 23.424], [3.727, 1.71, 23.056], [0.583, 5.616, 16.373], [1.859, 6.077, 18.008], [5.785, 0.218, 15.218], [8.828, 4.467, 10.831], [8.92, 1.058, 14.96], [3.668, 3.98, 14.482], [3.807, 8.796, 14.46], [2.732, 5.329, 12.689], [-0.144, 1.639, 17.348], [3.694, 6.258, 14.918], [0.288, 4.029, 18.115], [1.715, 7.216, 13.71], [7.477, 6.918, 19.003], [7.286, 1.886, 17.561], [-0.133, 9.763, 15.486], [4.003, 2.043, 16.191], [7.281, 1.005, 13.846], [0.108, 2.676, 14.9], [7.577, 5.637, 16.092], [0.13, 9.529, 17.765], [1.836, 3.946, 15.984], [9.19, 4.041, 16.054], [2.207, 3.138, 17.876]]}, "notes_on_the_results": {"known_limit": "Where our DFT code holds a lanthanide's 4f shell in the core, it uses pslibrary's PAW files with an added f projector. That projector was set by agreement with VASP, so a repeat in VASP isn't wholly independent. "}, "run_times": ["melt and quench of 2 cells with the learned potential PET-MAD, 64 runs (164 atoms): 2,383 to 6,488 s each on 4 vCPUs (AMD EPYC, Intel Xeon).", "r²SCAN relaxation in our DFT code, 128 runs (164 atoms): 178 to 1,226 s each on 16 vCPUs (AMD EPYC, Intel Xeon).", "HSE06 single point in our DFT code, 4 runs (164 atoms): 500 to 1,017 s each on 16 vCPUs (AMD EPYC, Intel Xeon)."]}